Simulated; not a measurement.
{"formula": "AlTiV2O6", "space_group": "R3", "property": "electric field gradients and quadrupole couplings", "method": {"name": "r²SCAN+U (U = 1.4 eV on Ti and 1 eV on V)", "program": "dft", "known_error": "In our tests on 74 crystals, none a known magnet or with a U, 83 quadrupole couplings lay typically 10% from the measured ones, but small ones can be far off, and in four salts with nearly degenerate d orbitals Fe's Mössbauer splittings were mostly 1.6 to 3 times too large."}, "notes": ["The gradients are for atoms at rest. Vzz is the tensor's principal value of largest size. A coupling is the size of eQVzz/h, for the isotope's tabulated quadrupole moment Q (Stone, IAEA, INDC(NDS)-0833, 2021). A site's number counts its element's sites in the structure's order.", "The gradients are those of the magnetic state, whose order, uneven filling of the orbitals or slight distortion can give a site a gradient or an asymmetry that the structure's symmetry forbids. Where it makes a site's atoms differ, the largest is given. An NQR line leaves out the hyperfine field of that order, which would split it.", "The remaining notes are on the crystal's structure and ground state.", "In our tests on oxides, the gap in r²SCAN with a U missed measured ones by 0.5 eV on average, and was about as often too wide as too narrow.", "r²SCAN+U can choose the wrong magnetic order, or give one to a crystal that really has none."], "caution": "The crystal's structure or ground state is in some doubt; see the notes after the results.", "values": {"sites": {"Al": {"Vzz_1e21_V_per_m2": 0.72, "asymmetry": 0.0, "Vzz_axis": "along c", "isotope": "27Al", "quadrupole_coupling_size_MHz": 2.57, "highest_NQR_line_MHz": 0.77}, "Ti": {"Vzz_1e21_V_per_m2": -0.21, "asymmetry": 0.0, "isotope": "49Ti", "quadrupole_coupling_size_MHz": 1.24, "highest_NQR_line_MHz": 0.266}, "V1": {"Vzz_1e21_V_per_m2": 0.184, "asymmetry": 0.0, "isotope": "51V", "quadrupole_coupling_size_MHz": 0.231, "highest_NQR_line_MHz": 0.049}, "V2": {"Vzz_1e21_V_per_m2": 8.75, "asymmetry": 0.0, "isotope": "51V", "quadrupole_coupling_size_MHz": 11.0, "highest_NQR_line_MHz": 2.36}, "O1": {"Vzz_1e21_V_per_m2": -3.5, "asymmetry": 0.42, "isotope": "17O", "quadrupole_coupling_size_MHz": 2.16, "highest_NQR_line_MHz": 0.629}, "O2": {"Vzz_1e21_V_per_m2": -2.89, "asymmetry": 0.39, "isotope": "17O", "quadrupole_coupling_size_MHz": 1.79, "highest_NQR_line_MHz": 0.523}}}, "structure": {"cell": {"a": 4.993, "c": 13.724}, "sites": [["Al", "3a", 0, 0, 0], ["Ti", "3a", 0, 0, 0.4981], ["V", "3a", 0, 0, 0.2028], ["V", "3a", 0, 0, 0.7001], ["O", "9b", 0.0129, 0.3776, 0.2695], ["O", "9b", 0.0207, 0.6492, 0.7636]], "relaxed_in": "r²SCAN+U (U = 1.4 eV on Ti and 1 eV on V)", "starting_structure": "a calculated one from the Alexandria database"}, "ground_state": {"method": "r²SCAN+U", "program": "dft", "energy_above_hull_meV_per_atom": 46, "magnetic_order": "antiferromagnetic"}, "notes_on_the_results": {"notes": ["By Löwdin's projections, Al's p orbital along the axis of Vzz holds 0.44 electrons, and the two across it 0.45 each on average. These counts move charge from anions to cations, so they compare only between sites with like neighbours, and to about 0.03 electron. In our tests an imbalance of under 0.2 electron followed the gradient poorly.", "The remaining notes are on the crystal's structure and ground state.", "The electrons with a U may settle in several states, and this is the lowest that a search found in this cell."]}, "run_times": {"this_property": ["r²SCAN+U single point with electric field gradients (20 atoms, 256 k-points, spin-polarised): 19 s on 16 vCPUs (AMD EPYC).", "r²SCAN+U single point (20 atoms, 256 k-points, spin-polarised): 22 s on 16 vCPUs (AMD EPYC).", "Together these used 11 vCPU-minutes."]}}